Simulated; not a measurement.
{"formula": "Pt3CrO8", "space_group": "P6_3mc", "property": "relaxed structure and formation energy", "method": {"name": "r²SCAN", "program": "our DFT code", "known_error": "On oxides and halides in our tests, it missed measured formation enthalpies by 0.07 eV per atom and volumes by 1% on average. Its competing phases and elements may have used any of our builds. Put on one zero, their energies agreed within 0.13 meV per atom in nine of ten, but about one magnetic run in fifty ended in another state."}, "notes": ["A learned potential took the relaxation's first steps, and DFT finished it. No distortion of lower symmetry was looked for, except any that an order of spins or orbitals brings, so the crystal may be unstable against one.", "The values with spin–orbit coupling rest on a further run, with no atom moved and the spins started along c. All the others leave it out. In our tests on six compounds, our DFT code and VASP differed by 0.01 eV per atom on average in the coupling's effect on the formation energy.", "The hull is built from a list of measured and predicted phases of these elements, in the same method. Most of those were relaxed by a learned potential and then loosely by DFT, which in a few left the potential's cell as it was.", "In our tests the cohesive energies of 22 transition metals missed by 0.4 eV per atom on average, and a compound carries its elements' errors in proportion.", "A label such as O1 counts that element's sites, in the structure's order.", "The formation energy is relative to fcc Pt, antiferromagnetic bcc Cr and O₂ molecules.", "Our list of phases has no other structure of this formula, so none was compared.", "Without a U, r²SCAN can turn an insulating oxide or halide with moments into a metal.", "r²SCAN can give a metal moments that are too large, or that the real one lacks, and can choose the wrong order."], "caution": "Some of these results are doubtful; see the notes after them.", "structure": {"cell": {"a": 6.091, "c": 8.601}, "sites": [["Pt", "6c", 0.1678, 0.8322, 0], ["Cr", "2b", "1/3", "2/3", 0.2881], ["O", "2a", 0, 0, 0.1124], ["O", "2b", "1/3", "2/3", 0.8863], ["O", "6c", 0.1683, 0.8317, 0.3861], ["O", "6c", 0.4754, 0.5246, 0.1339]], "relaxed_in": "r²SCAN", "before_relaxation": {"source": "a calculated one from the Alexandria database", "space_group": "P6_3mc", "cell": {"a": 6.19, "c": 8.864}, "sites": [["Pt", "6c", 0.1673, 0.8327, 0], ["Cr", "2b", "1/3", "2/3", 0.2817], ["O", "2a", 0, 0, 0.1111], ["O", "2b", "1/3", "2/3", 0.8883], ["O", "6c", 0.1629, 0.8371, 0.3881], ["O", "6c", 0.477, 0.523, 0.1306]]}}, "values": {"formation_energy_eV_per_atom": -0.91, "energy_above_hull_meV_per_atom": 106, "cohesive_energy_eV_per_atom": 4.51, "band_gap_eV": 0.0, "states_at_fermi_level_per_eV_per_atom": 0.14, "unenhanced_sommerfeld_coefficient_mJ_per_K2_per_mol_of_atoms": 0.33, "density_g_per_cm3": 9.2, "volume_Å3_per_atom": 11.51, "magnetic_order": "ferromagnetic", "kind_of_order_is_decided_in_this_method": false, "net_moment_μB_per_formula_unit": 2.0, "formation_energy_with_spin_orbit_eV_per_atom": -0.933, "band_gap_with_spin_orbit_eV": 0.0, "states_at_fermi_level_with_spin_orbit_per_eV_per_atom": 0.15, "dimensions_of_bonding": 3, "is_polar": true, "nearest_neighbours_Å": {"Cr–O": 1.93, "Pt–O": 2.0}, "neighbours": {"Pt": "6 O (3 at 2.00, 1 at 2.02 and 2 at 2.03 Å) [PtO₆ octahedron, angles 81 to 99°]", "Cr": "6 O (3 at 1.93 and 3 at 2.00 Å) [CrO₆ octahedron, angles 81 to 102°]", "O1": "3 Pt at 2.02 Å", "O2": "3 Pt at 2.00 Å", "O3": "1 Cr at 1.93 Å and 2 Pt at 2.03 Å", "O4": "2 Pt at 2.00 Å and 1 Cr at 2.00 Å"}, "shortest_distances_of_other_pairs_Å": {"Pt–Pt": 3.02, "Pt–Cr": 3.03}, "lowest_mixture_of_other_formulas": [{"formula": "PtO2", "space_group": "Pnnm", "share_of_atoms": 0.5, "formation_energy_eV_per_atom": -0.625, "structure_is_from": "the Materials Project"}, {"formula": "PtCrO4", "space_group": "I4_1md", "share_of_atoms": 0.5, "formation_energy_eV_per_atom": -1.409, "structure_is_from": "OQMD"}], "energy_above_that_mixture_meV_per_atom": 106}, "notes_on_the_results": {"notes": ["The states at the Fermi level are averaged over about 0.1 eV. Its bands overlap so little that this average may be what gives it most of them, so they and the Sommerfeld coefficient are only rough.", "Through its 6 O, Pt shares edges with 4 Pt and 1 Cr, and corners with 2 Cr. Through its 6 O, Cr shares edges with 3 Pt, and corners with 6 Pt.", "The relaxed crystal is itself among the listed phases, one from Alexandria.", "The magnetic order is undecided, since the lowest states are too close to rank with confidence.", "The Cr ions lie on a symmetry axis and, by a rough count from the net moment, may have their d level partly filled, and no run started from a Jahn–Teller distortion that alternates from ion to ion. So r²SCAN could have missed a gap that needs such a distortion, or an order of the orbitals or charges.", "Any gap is under 0.05 eV, as the valence and conduction bands touch or nearly do. They are at most 0.04 eV apart.", "With spin–orbit coupling any gap is at most 0.02 eV."]}, "run_times": {"relaxation_and_ground_state": ["The learned potential PET-OMat, first guess at the structure, which DFT may not use (24 atoms): 13 s on 4 vCPUs (AMD EPYC).", "Our DFT code, r²SCAN single point, 4 runs (24 atoms): from 21 s (144 k-points, light settings) to 41 s (108 k-points, spin-polarised, light settings) on 4 vCPUs (AMD EPYC), summing to 2.1 min.", "Our DFT code, r²SCAN single point, 16 runs (spin-polarised): from 14 s (24 atoms, 144 k-points, light settings) to 80 s (48 atoms, 72 k-points, light settings) on 16 vCPUs, summing to 8.0 min.", "Our DFT code, r²SCAN relaxation (24 atoms, 180 k-points, spin-polarised, 7 steps): 35 s on 16 vCPUs (AMD EPYC).", "Our DFT code, r²SCAN single point with band energies, 5 runs (24 atoms, 384 k-points, spin-polarised): from 32 s (bands at 21 k-points) to 93 s (bands at 256 k-points) on 16 vCPUs (AMD EPYC), summing to 4.6 min.", "Our DFT code, r²SCAN single point with density of states (24 atoms, 100 k-points, 800-point k-mesh for the density of states, spin-polarised): 91 s on 16 vCPUs (Intel Xeon).", "Our DFT code, r²SCAN+SOC single point with density of states (24 atoms, 100 k-points, 800-point k-mesh for the density of states): 4.2 min on 16 vCPUs (AMD EPYC).", "Our DFT code, r²SCAN+SOC single point with band energies (24 atoms, 100 k-points, bands at 19 k-points): 1.9 min on 16 vCPUs (AMD EPYC).", "Together these used 5.7 vCPU-hours."]}}